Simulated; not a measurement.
{"formula": "AgMgGaSe3", "space_group": "Cm", "property": "point defect", "of": {"defect": "Se vacancy", "site": ["Se", "2a", 0.4977, 0, 0.7179]}, "method": {"name": "HSE06 supercell at one k-point, with the atoms held where r²SCAN+rVV10 left them after a search in PBEsol, and corrected for its size", "program": "VASP 6.6.1, with our DFT code for the band gap and the permittivities, and pydefect 0.10.1 for the correction", "known_error": "Seven anion vacancies' levels were 0.5 eV from measured ones on average."}, "notes": ["Charges from +2 to −2 were calculated, in a supercell of 48 atoms whose images lie 10.1 Å apart. There, at one mean-value k-point, away from Γ, VASP relaxed 15 defect structures with PBEsol, and then, with r²SCAN+rVV10, the best at each charge that the defect held. A relaxation stops, often at its first step in the second functional, once it is predicted to gain under 4 meV more in the first or 8 meV in the second, and that gain is counted. One that runs out of steps may have up to 50 meV left. The size correction (after Kumagai and Oba) uses a static permittivity of 8.3 to 9.9 by axis. Of three sites it is on the one that is lowest at a charge of +2, by 0.27 and 0.58 eV in PBEsol. Its other charges were started only there, and on another site its levels may differ.", "Only the nearest neighbours are listed, so longer bonds may be left out.", "The remaining notes are on the crystal's structure and ground state.", "r²SCAN+rVV10 puts Cu's and Ag's filled d levels too high, so such a compound's gap is typically 0.6 to 1.1 eV too narrow, and can close."], "caution": "Some of these results are doubtful; see the notes after them.", "structure": {"cell": {"a": 13.7, "b": 4.051, "c": 6.013, "beta": 115.65}, "sites": [["Ag", "2a", 0, 0, 0], ["Mg", "2a", 0.3271, 0, 0.3167], ["Ga", "2a", 0.6588, 0, 0.6695], ["Se", "2a", 0.1665, 0, 0.4377], ["Se", "2a", 0.4977, 0, 0.7179], ["Se", "2a", 0.8182, 0, 0.0538]], "relaxed_in": "r²SCAN+rVV10", "starting_structure": "a calculated one, made by putting other elements into a structure from the Materials Project or the Crystallography Open Database and relaxing it with the learned potential PET-OMat"}, "values": {"host_band_gap_eV": 1.3, "stable_charges": [2, 0], "transition_levels": [{"charges": "+2/0", "above_valence_band_eV": 0.21, "below_conduction_band_eV": 1.09}]}, "ground_state": {"method": "r²SCAN+rVV10", "program": "our DFT code", "energy_above_hull_meV_per_atom": 37, "magnetic_order": "none"}, "notes_on_the_results": {"notes": ["VASP then ran HSE06 on four of the defect's structures and on the perfect cell, with the atoms held. Those are the states that were stable in r²SCAN or might become so, and the hybrid hasn't tested any other charge. The valence-band top is the perfect cell's highest level, moved by r²SCAN's step from its k-point to the true top, and the gap of 1.3 eV is HSE06's by our DFT code.", "As the Fermi level rises through the gap, the defect's charge goes from +2 to 0. (+2/0) lies 0.21 eV above the valence-band top and 1.09 eV below the conduction-band bottom. It takes more than one electron at once (negative U), and there the charge +1 lies 0.33 eV higher. No negative state was found to be stable in the gap (though the crossing (0/−1) lies only 0.28 eV inside the conduction band).", "Counting from the valence-band top, the study from r²SCAN+rVV10's energies, in the same gap, has no level in the gap.", "At a charge of +2, its nearest Ga (at first 2.35 Å away) moves about 0.75 Å outwards, its nearest Mg (at first 2.53 Å away) moves about 0.85 Å outwards, and its 2 nearest Ag (at first 2.63 Å away) move about 0.6 Å outwards. At a charge of 0, one Ag atom nearby moves 1.0 Å towards the site, and then has 3 Se at 2.66 to 3.06 Å, 1 Ga at 2.71 Å and 1 Ag at 2.72 Å, while one other Ag atom moves 1.0 Å towards the site.", "That near the valence-band top, and at so high a charge, (+2/0) may not lie in the gap at all, given the error of the correction for the cell's size."]}, "run_times": {"this_property": ["Our DFT code, r²SCAN single point, 2 runs (6 atoms): 11 s (64 k-points) and 38 s (243 k-points) on 4 vCPUs (Intel Xeon).", "Our DFT code, r²SCAN single point with band energies, 3 runs (6 atoms): from 9 s (135 k-points, bands at 4 k-points) to 66 s (144 k-points, bands at 283 k-points) on 4 vCPUs, summing to 85 s.", "Our DFT code, HSE06 single point with band energies (6 atoms, 135 k-points, bands at 2 k-points): 62 s on 16 vCPUs (AMD EPYC).", "Our DFT code, r²SCAN DFPT Γ-point phonons, permittivity and Born charges with their ground state (6 atoms, 144 k-points, further k-points of its own for the field's response): 1.7 min on 4 vCPUs (AMD EPYC 9R45).", "pydefect, finite-size charge corrections, 22 runs: 2 to 4 s each on 4 vCPUs (AMD EPYC), summing to 53 s.", "Its runs, timed or not, include those on the perfect crystal, and the semilocal search for the defect's structures."]}}